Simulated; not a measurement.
{"formula": "Bi14O16(SO2)(SO4)4", "space_group": "C2", "property": "spin–orbit splittings at the band edges", "method": {"name": "r²SCAN with spin–orbit coupling", "program": "dft", "known_error": "In our tests on 11 semiconductors with no atom heavier than tellurium, r²SCAN's split-off energies were typically 5% under the measured ones (in Carrier and Wei, arXiv:cond-mat/0403409), while its gaps are usually too narrow, and its spin splittings have had only one test against measurement (Sakano et al., arXiv:1205.3005)."}, "notes": ["The bands, and so the gap, were made self-consistent with spin–orbit coupling, with no atom moved.", "The ground state's gap with the coupling is from another run, whose band edges were sought in another way.", "Coordinates of k are in the reciprocal axes of the conventional cell.", "The remaining notes are on the crystal's structure and ground state.", "The gap in r²SCAN is typically 20 to 30% too narrow, by our tests.", "With spin–orbit coupling a gap in r²SCAN is usually too narrow, so it needn't be nearer the real one than the gap without."], "caution": "The crystal's structure or ground state is in some doubt; see the notes after the results.", "structure": {"cell": {"a": 21.982, "b": 5.696, "c": 14.94, "beta": 119.12}, "sites": [["Bi", "4c", 0.0084, 0, 0.2019], ["Bi", "4c", 0.0377, 0.5003, 0.3887], ["Bi", "4c", 0.1345, -0.0134, 0.0758], ["Bi", "4c", 0.1459, 0.4237, 0.2573], ["Bi", "4c", 0.1828, 0.9006, 0.4671], ["Bi", "4c", 0.2103, 0.4639, 0.6511], ["Bi", "4c", 0.239, 0.0021, 0.8634], ["S", "2a", 0, 0.7089, 0], ["S", "4c", 0.0922, 0.0084, 0.6221], ["S", "4c", 0.14, 0.51, 0.8852], ["O", "4c", 0.0642, 0.5459, 0.8237], ["O", "4c", 0.0607, 1.079, 0.685], ["O", "4c", 0.065, 0.5538, 0.0659], ["O", "4c", 0.0698, 0.2639, 0.3119], ["O", "4c", 0.0704, 0.7664, 0.3171], ["O", "4c", 0.0719, 0.772, 0.5802], ["O", "4c", 0.0798, 0.1845, 0.5423], ["O", "4c", 0.0972, 0.0662, 0.1805], ["O", "4c", 0.1475, 0.5447, 0.4857], ["O", "4c", 0.1703, 0.6885, 0.971], ["O", "4c", 0.1566, 0.2745, 0.9345], ["O", "4c", 0.1752, 0.5415, 0.8237], ["O", "4c", 0.1718, 0.0075, 0.6895], ["O", "4c", 0.2093, 0.7534, 0.1821], ["O", "4c", 0.2026, 0.2628, 0.1725], ["O", "4c", 0.2298, 0.2216, 0.3831], ["O", "4c", 0.2332, 0.7292, 0.395]], "relaxed_in": "r²SCAN", "starting_structure": "a calculated one from the Open Quantum Materials Database"}, "values": {"r²SCAN_gap_without_the_coupling_eV": 1.52, "r²SCAN_gap_with_the_coupling_eV": 1.09, "valence_top_at": "near k = (0.11, 0.39, 0)", "conduction_bottom_at": "near k = (0.17, 0, −0.25)", "valence_spin_splitting_meV": 29, "conduction_spin_splitting_meV": 70, "conduction_spin_splitting_coefficient_α_eV_Å": 0.38}, "ground_state": {"method": "r²SCAN", "program": "dft", "energy_above_hull_meV_per_atom": 31, "magnetic_order": "none"}, "notes_on_the_results": {"notes": ["Without the coupling, neither edge is a threefold level that lies clear of the other bands, so no split-off energy is given.", "Spins at the valence edge: the band's two branches lie 29 meV apart. The edge lies 0.177 Å⁻¹ from the zone-boundary point k = (0.5, 0.5, 0), where time reversal makes them meet, and 15 meV higher than the band there. The mean of the two branches is higher at the edge too, and without the coupling the edge already lies 0.17 Å⁻¹ from that point. So it has been moved by something besides the splitting, and no linear coefficient describes it. Close to that point the band's branches part by 2αk, with α of 0.12 eV Å roughly along [0 1 0] and next to nothing across it, which doesn't count as the edge's.", "Spins at the conduction edge: the band's two branches lie 70 meV apart. The edge lies 0.105 Å⁻¹ from Γ, where time reversal makes them meet, and 19 meV lower than the band there. Near Γ they part by 2αk, with a linear coefficient α of 0.38 eV Å roughly along [0 0 1], 0.12 along [0 1 0], and next to nothing at right angles to both. The spins keep mostly to one axis, along [1 0 −3]. Their component along it makes up 95% of their squared length, with each direction of k weighted by its splitting squared. But the spin–orbit field that splits the branches keeps less to one axis than the spins do, since they follow it more fully along some axes than along others. The field's share, which is the largest α² over the sum of α² along α's three principal axes, is 90%, and counts as the overall share. Rashba's pattern makes up 13% of the spins' squared length, with the same weights.", "The remaining notes are on the crystal's structure and ground state.", "The crystal's relaxation moved far from the starting structure.", "The ground state's band edges weren't searched for again with spin–orbit coupling, so its gap with that may be too wide."]}, "run_times": {"this_property": ["r²SCAN+SOC single point with band energies (53 atoms, 16 k-points, with a search for the band edges over many further k-points): 7.8 min on 16 vCPUs (AMD EPYC)."]}}